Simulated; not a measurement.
{"formula": "SrZrF6", "space_group": "Cmme", "property": "point defect", "of": {"defect": "Cr on Zr's site"}, "method": {"name": "r²SCAN supercell at one k-point, searched from several starting structures in PBEsol, relaxed in VASP, given its energies by single points in our DFT code, corrected for its size, and set against HSE06's band edges", "program": "VASP 6.6.1 for the supercells' structures, with our DFT code for their energies, our DFT code for the band edges and the permittivity, and pydefect 0.10.1 for the correction", "known_error": "Twenty-nine levels of Ti to Cu, nearly all in tetrahedral semiconductors, were 0.2 eV from measured ones on average, but both in gaps of over 3.5 eV were 0.8 too high; formation energies were 0.5 eV off for Schottky and Frenkel pairs, nearly all in halides, and a like calculation of neutral oxygen vacancies was 0.8 eV off. All those tests but the oxygen vacancies' had VASP's energies for the supercells, and not our DFT code's. The cells weren't relaxed again in our DFT code, which would usually change the energies only slightly. A capture's relaxation and emission peak are more sensitive to that."}, "notes": ["Charges from +2 to −2 were calculated, in a supercell of 96 atoms whose images lie 10.7 Å apart. There, at one mean-value k-point, away from Γ, VASP relaxed 36 defect structures with PBEsol, and then, with r²SCAN, the best at each charge that the defect held. A relaxation stops, often at its first step in the second functional, once it is predicted to gain under 4 meV more in the first or 8 meV in the second, and that gain is counted. One that runs out of steps may have up to 50 meV left. The size correction (after Kumagai and Oba) uses a static permittivity of 8.4 to 14.4 by axis.", "The remaining notes are on the crystal's structure and ground state.", "The gap of a halide in r²SCAN is typically 25 to 35% too narrow, by our tests."], "caution": "Some of these results are doubtful; see the notes after them.", "values": {"host_band_gap_eV": 8.72, "stable_charges": [2, 1, 0, -1, -2], "transition_levels": [{"charges": "+2/+1", "above_valence_band_eV": 1.04, "below_conduction_band_eV": 7.68}, {"charges": "+1/0", "above_valence_band_eV": 2.08, "below_conduction_band_eV": 6.64}, {"charges": "0/-1", "above_valence_band_eV": 3.8, "below_conduction_band_eV": 4.92}, {"charges": "-1/-2", "above_valence_band_eV": 6.73, "below_conduction_band_eV": 1.99}], "formation_energy_with_fermi_level_at_valence_band_top_eV": {"+2": -1.78, "+1": -0.74, "0": 1.34, "-1": 5.14, "-2": 11.87}, "formation_energy_with_fermi_level_in_mid_gap_eV": 0.78, "growth_for_these_energies": {"favours_the_defect": "most", "chemical_potentials_from_elements_at_0_K_eV": {"Cr": -7.7, "Zr": -14.11}, "in_equilibrium_with": ["solid SrCrF₆ from the Materials Project"]}, "unpaired_electrons": {"+2": 0, "+1": 1, "0": 2, "-1": 3, "-2": 4}, "capture_of_a_carrier": {"charge_before": 0, "captures": "electron", "zero_phonon_line_eV": 4.92, "relaxation_energy_eV": 2.16, "mean_phonon_energy_meV": 56, "huang_rhys_factor": 38.4, "classical_barrier_to_nonradiative_capture_eV": 0.89, "emission_peak_if_radiative_eV": 2.77, "emission_width_at_300_K_eV": 0.92}}, "structure": {"cell": {"a": 7.55, "b": 10.946, "c": 5.332}, "sites": [["Sr", "4g", 0, 0.25, 0.4531], ["Zr", "4a", 0.25, 0, 0], ["F", "8m", 0, 0.0764, 0.1543], ["F", "16o", 0.1888, 0.1281, 0.7385]], "relaxed_in": "r²SCAN", "starting_structure": "a calculated one from the Materials Project"}, "ground_state": {"method": "r²SCAN", "program": "our DFT code", "energy_above_hull_meV_per_atom": 0, "magnetic_order": "none"}, "notes_on_the_results": {"notes": ["Aligned by the mean electrostatic potential, HSE06's valence-band top lies 1.05 eV below r²SCAN's, and its conduction-band bottom 0.50 eV above r²SCAN's, whose gap is 7.17 eV with the supercell's settings. Unless it is said below, a deep level stays put while those edges move, so its depth changes by that edge's shift.", "The formation energies and levels are from single points in our DFT code with r²SCAN, at the same k-point, on the structures that VASP relaxed: the perfect cell's and the defect's at charges of +2, +1, 0, −1 and −2. The elements' energies are our DFT code's too, as the chemical potentials are. The structures, the spins, the orbitals that decide which states count and the relaxation that follows a capture are VASP's. So are r²SCAN's own gap and band edges above, and the energy by which the perfect crystal traps a carrier, which therefore compares only roughly with the energies here.", "At a charge of +2, it has 8 F at 1.74 to 2.05 Å, where Zr had 8 F at 2.03 to 2.22 Å. At a charge of +1, with one unpaired electron and 86% of the atoms' spin on one Cr, it has 7 F at 1.76 to 2.05 Å, where Zr had 8 F at 2.03 to 2.22 Å (of which 1 F is now 2.84 Å away), and lies 0.3 Å off the site. At a charge of 0, with two unpaired electrons and 93% of the atoms' spin on one Cr, it has 7 F at 1.82 to 2.11 Å, where Zr had 8 F at 2.03 to 2.22 Å (of which 1 F is now 2.84 Å away). At a charge of −1, with three unpaired electrons and 97% of the atoms' spin on one Cr, it has 6 F at 1.91 to 1.99 Å, where Zr had 8 F at 2.03 to 2.22 Å (of which 2 F are now 2.87 to 2.93 Å away), and lies 0.4 Å off the site. At a charge of −2, with four unpaired electrons and 98% of the atoms' spin on one Cr, it has 5 F at 2.03 to 2.45 Å, where Zr had 8 F at 2.03 to 2.22 Å (of which 3 F are now 2.49 to 2.54 Å away).", "At a charge of 0 the defect can capture an electron from the conduction-band bottom, which frees 4.92 eV. The atoms then move, by 5.5 amu^½ Å in mass-weighted distance, and give 2.16 eV to phonons, so the emission peaks at 2.77 eV. Of that relaxation, 0.58 eV is the correction for the cell's size, mostly for the ions' polarisation beyond it. The motion and its forces are only those within the cell. By the forces that set off that motion, the phonons' mean energy is 56 meV, and so the Huang–Rhys factor is 38. That makes the band 0.82 eV wide at half its height in the cold, and 0.92 eV at 300 K. The two states' parabolas cross 0.89 eV up, which is the classical barrier to capture without light. Any error in HSE06's gap passes into these energies. Stiff modes rule the phonons' mean energy, so the Huang–Rhys factor is a lower bound. This isn't the light of a transition within Cr's own d or f shells, which wasn't calculated. The electron is taken from its band's edge, though by this method it first traps itself in this crystal, by 1.41 eV, which would lower the zero-phonon line by as much. In our tests in GaN, this method's emission peaks were 0.15 to 0.9 eV too low.", "At a charge of 0 and −2 at least one starting structure didn't settle, or rearranged the whole cell, and is left out. Where Cr has a partly filled d or f shell, its levels are less sure, since r²SCAN misplaces such a shell.", "F₂ is taken as no richer than at 1000 K and 1 bar, and all else is at 0 K. With the Fermi level less than 0.89 eV above the valence-band top, or less than 3.58 eV below the conduction-band bottom, its energy is below zero, so it would form until it had pushed the Fermi level back.", "The level (+2/+1) lies inside r²SCAN's own valence band, and would leave the gap if it moved with that edge to HSE06's. By this method, the last hole at a charge of +2 is bound hardly more deeply, if at all, than one that traps itself in the perfect crystal, which gains 1.87 eV with its self-interaction avoided. So it may belong or pass to the host, and that charge may not be stable. Only the nearest neighbours are listed, so longer bonds may be left out. HSE06 often makes so wide a gap too narrow, by a few tenths of an eV or, in the widest, by over 2 eV, so levels may lie further from one edge or both than is given, and one just inside the true gap may be missed. The edges' error also passes into the formation energies of charged states, and of those with a shallow or localised carrier."]}, "run_times": {"this_property": ["Our DFT code, r²SCAN single point (16 atoms, 54 k-points): 13 s on 4 vCPUs (Intel Xeon).", "Our DFT code, HSE06 single point with band energies (16 atoms, 36 k-points, bands at 1 k-point): 53 s on 16 vCPUs (Intel Xeon).", "Our DFT code, r²SCAN single point with band energies (16 atoms, 90 k-points, bands at 4 k-points): 15 s on 4 vCPUs (Intel Xeon).", "Our DFT code, r²SCAN DFPT Γ-point phonons, permittivity and Born charges with their ground state (16 atoms, 54 k-points, further k-points of its own for the field's response): 24 s on 16 vCPUs (AMD EPYC).", "pydefect, finite-size charge corrections, 26 runs: 2 to 4 s each on 4 vCPUs, summing to 64 s.", "Our DFT code, r²SCAN single point, 6 runs (96 atoms, 1 k-point): from 39 s (charged cell) to 1.8 min (spin-polarised, charged cell) on 4 vCPUs (Intel Xeon), summing to 7.5 min.", "Its runs, timed or not, include those on the perfect crystal, and any on an element, but not those behind its hull of competing phases."]}}